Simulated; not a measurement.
{"formula": "Rb2UZr2Se6", "space_group": "C2/m", "property": "relaxed structure and formation energy", "method": {"name": "r²SCAN+rVV10", "program": "dft", "known_error": "On compounds of Pa to Cm in our tests, with or without rVV10, it missed over 50 measured formation enthalpies by 0.07 to 0.08 eV per atom and 147 volumes by 2.2% on average. Its competing phases and elements may have used any of our builds. Put on one zero, their energies agreed within 0.13 meV per atom in nine of ten, but about one magnetic run in fifty ended in another state."}, "notes": ["A learned potential took the relaxation's first steps, and DFT finished it. No distortion of lower symmetry was looked for, except any that an order of spins or orbitals brings, so the crystal may be unstable against one.", "The values with spin–orbit coupling rest on a further run, with no atom moved and the spins started along c. All the others leave it out. With Pa to Cm we haven't tested the coupling's effect on the formation energy against measurement, and it can differ much between functionals and between programs.", "The hull is built from a list of measured and predicted phases of these elements, in the same method. Most of those were relaxed by a learned potential and then loosely by DFT, which in a few left the potential's cell as it was.", "In our tests the cohesive energies of 22 transition metals missed by 0.4 eV per atom on average, and a compound carries its elements' errors in proportion.", "In our tests the cohesive energies of Th to Cm missed by up to 1 eV per atom.", "The states at the Fermi level are averaged over about 0.1 eV.", "A label such as Se1 counts that element's sites, in the structure's order.", "The formation energy is relative to bcc Rb, α-U, ω-Zr (lower in r²SCAN+rVV10 than its usual form) and trigonal Se.", "Our list of phases has no other structure of this formula, so none was compared.", "A partly filled 5f shell has several states in r²SCAN, and a calculation can end in one that is up to 0.1 eV per atom above the lowest, with another gap and another ranking of the magnetic orders. In our tests, r²SCAN's volumes for metals with moments on uranium ran from 4% too small to 7% too large.", "The moments on uranium are the spins alone, without the orbital moment, which opposes the spin and is usually as large or larger. The real moments on uranium, and their order, may be quite different, and in many such metals they vanish.", "Uranium has no stable isotope, so this crystal is radioactive.", "DFT can miss strong correlation in the 5f bands of uranium, so the real states at the Fermi level may be quite different.", "r²SCAN+rVV10 can give a metal moments that are too large, or that the real one lacks, and can choose the wrong order."], "caution": "Some of these results are doubtful; see the notes after them.", "structure": {"cell": {"a": 6.826, "b": 11.922, "c": 8.454, "beta": 105.18}, "sites": [["Rb", "4g", 0, 0.1622, 0], ["U", "2c", 0, 0, 0.5], ["Zr", "4h", 0, 0.333, 0.5], ["Se", "4i", 0.2915, 0, 0.3041], ["Se", "8j", 0.2385, 0.1747, 0.6949]], "relaxed_in": "r²SCAN+rVV10", "before_relaxation": {"source": "a calculated one from the Alexandria database", "space_group": "C2/m", "cell": {"a": 6.849, "b": 11.935, "c": 8.613, "beta": 105.23}, "sites": [["Rb", "4g", 0, 0.1643, 0], ["U", "2c", 0, 0, 0.5], ["Zr", "4h", 0, 0.3329, 0.5], ["Se", "4i", 0.2838, 0, 0.3073], ["Se", "8j", 0.236, 0.1715, 0.6926]]}}, "values": {"formation_energy_eV_per_atom": -1.603, "energy_above_hull_meV_per_atom": 18, "cohesive_energy_eV_per_atom": 4.86, "band_gap_eV": 0.0, "states_at_fermi_level_per_eV_per_atom": 0.36, "unenhanced_sommerfeld_coefficient_mJ_per_K2_per_mol_of_atoms": 0.86, "density_g_per_cm3": 5.33, "volume_Å3_per_atom": 30.18, "magnetic_order": "ferromagnetic", "kind_of_order_is_decided_in_this_method": false, "net_moment_μB_per_formula_unit": 3.75, "formation_energy_with_spin_orbit_eV_per_atom": -1.598, "band_gap_with_spin_orbit_eV": 0.0, "states_at_fermi_level_with_spin_orbit_per_eV_per_atom": 0.35, "dimensions_of_bonding": 3, "is_polar": false, "nearest_neighbours_Å": {"Zr–Se": 2.73, "U–Se": 2.88, "Rb–Se": 3.35}, "neighbours": {"Rb": "6 Se (2 at 3.35, 2 at 3.39 and 2 at 3.41 Å)", "U": "6 Se (4 at 2.88 and 2 at 2.90 Å) [USe₆ octahedron]", "Zr": "6 Se (2 at 2.73 and 4 at 2.74 Å) [ZrSe₆ octahedron, angles 87 to 94°]", "Se1": "2 Zr at 2.74 Å, 1 U at 2.90 Å and 2 Rb at 3.41 Å", "Se2": "2 Zr at 2.73 and 2.74 Å, 1 U at 2.88 Å and 2 Rb at 3.35 and 3.39 Å"}, "shortest_distances_of_other_pairs_Å": {"Rb–Rb": 3.87, "Zr–Zr": 3.95, "U–Zr": 3.95}, "lowest_mixture_of_other_formulas": [{"formula": "RbZr2Se4", "space_group": "P2/m", "share_of_atoms": 0.636, "formation_energy_eV_per_atom": -1.625, "structure_is_by_analogy": true}, {"formula": "RbUSe2", "space_group": "R-3m", "share_of_atoms": 0.364, "formation_energy_eV_per_atom": -1.616, "structure_is_from": "Alexandria"}], "energy_above_that_mixture_meV_per_atom": 18}, "notes_on_the_results": {"notes": ["Through its 6 Se, U shares edges with 6 Zr. Through its 6 Se, Zr shares edges with 3 U and 3 Zr. That count leaves out Rb.", "The magnetic order is undecided, since the lowest states are too close to rank with confidence."]}, "run_times": {"relaxation_and_ground_state": ["The learned potential PET-OMat, first guess at the structure, which DFT may not use (11 atoms): 7 s on 4 vCPUs (AMD EPYC).", "r²SCAN+rVV10 single point (11 atoms, 30 k-points, spin-polarised): 2.0 min on 4 vCPUs (Intel Xeon).", "r²SCAN+rVV10 single point, 10 runs (spin-polarised): from 35 s (22 atoms, 80 k-points, light settings) to 6.7 min (22 atoms, 160 k-points) on 16 vCPUs, summing to 20 min.", "r²SCAN+rVV10 relaxation (11 atoms, 120 k-points, spin-polarised, 6 steps): 5.6 min on 16 vCPUs (Intel Xeon).", "r²SCAN+rVV10 single point, 4 runs (light settings): from 29 s (22 atoms, 90 k-points, spin-polarised) to 2.7 min (44 atoms, 48 k-points, spin-polarised) on 16 vCPUs, summing to 4.7 min.", "r²SCAN+rVV10 single point with band energies, 3 runs (11 atoms, 320 k-points, spin-polarised): from 82 s (bands at 38 k-points) to 3.8 min (bands at 205 k-points) on 16 vCPUs, summing to 7.9 min.", "r²SCAN+rVV10 single point with density of states (11 atoms, 75 k-points, 600-point k-mesh for the density of states, spin-polarised): 2.6 min on 16 vCPUs (Intel Xeon).", "r²SCAN+rVV10+SOC single point with density of states (11 atoms, 75 k-points, 600-point k-mesh for the density of states): 11 min on 16 vCPUs (Intel Xeon).", "Together these used 14 vCPU-hours."]}}